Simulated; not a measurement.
{"material": "amorphous Ta₈₇La₇Hf₆ oxide", "nominal_atomic_percent": {"Hf": 1.76, "La": 2.06, "O": 70.59, "Ta": 25.59}, "how_its_cells_were_made": "The learned potential PET-MAD-S 1.6 cooled 6 melts of about 102 atoms (starting temperature 4100 to 4500 K) at 90 to 99 K/ps, with its pressure corrected to DFT's, to 45% of their starting temperature, and then to 300 K in a few ps. VASP, in r²SCAN+rVV10 without spin, then relaxed each glass's atoms and volume at 0 K. Springs kept the hot anions from pairing. So fast a quench leaves more disorder than a real glass has, and the composition may really crystallise or unmix.", "cell": "Number 1 of 6. One cell's values scatter about the glass's.", "atoms_in_the_cell": {"Hf": 2, "La": 2, "O": 72, "Ta": 26}, "structure": {"method": "A learned potential's quench, last relaxed in r²SCAN+rVV10 by our DFT code.", "cubic_cell_side_angstrom": 11.0, "positions_angstrom": {"Hf": [[10.14, 9.42, 5.19], [0.12, 1.37, 4.15]], "La": [[2.55, 1.2, 0.25], [2.44, 10.58, 7.34]], "O": [[4.89, 0.41, 3.88], [3.64, 1.46, 6.36], [4.41, 5.47, 2.85], [4.1, 2.64, 2.56], [5.46, 2.95, 4.73], [2.26, 0.9, 3.94], [9.17, 9.83, 7.17], [0.8, 8.48, 4.02], [7.03, 7.06, 8.93], [1.74, 9.96, 2.16], [3.2, 4.22, 0.31], [4.26, 0.08, 1.26], [4.89, 3.65, 7.12], [7.85, 6.98, 0.73], [2.79, 3.65, 4.82], [7.17, 10.02, 3.53], [10.89, 8.32, 1.48], [7.79, 0.52, 8.88], [2.8, 8.12, 7.67], [6.99, 0.41, 0.98], [8.81, 3.13, 0.74], [1.6, 5.92, 3.31], [5.84, 8.23, 1.48], [8.77, 8.19, 4.32], [0.83, 10.74, 10.79], [1.85, 6.58, 9.33], [8.15, 6.84, 6.59], [10.46, 5.68, 4.83], [10.89, 8.15, 6.56], [6.73, 9.31, 10.25], [0.28, 4.26, 9.16], [5.73, 5.96, 5.44], [1.6, 2.11, 7.9], [9.49, 0.53, 5.4], [6.9, 4.97, 7.61], [1.28, 4.95, 6.65], [5.71, 8.59, 6.5], [2.83, 4.47, 8.7], [0.82, 3.21, 0.33], [5.79, 8.12, 3.99], [8.3, 4.95, 10.22], [6.78, 10.91, 6.08], [5.44, 2.62, 0.52], [7.0, 1.58, 3.13], [0.55, 1.19, 1.97], [9.84, 6.9, 8.88], [1.08, 6.0, 0.79], [0.6, 3.35, 3.28], [9.47, 4.43, 7.36], [6.72, 4.32, 2.0], [9.92, 4.84, 2.05], [2.53, 8.07, 0.6], [0.92, 10.57, 5.38], [0.91, 9.14, 8.88], [3.16, 8.08, 3.26], [9.45, 1.97, 3.09], [3.1, 6.41, 5.53], [9.9, 1.75, 7.78], [3.68, 9.72, 5.29], [5.48, 5.68, 0.13], [10.11, 10.54, 3.27], [9.4, 0.54, 0.8], [7.48, 2.36, 6.67], [4.51, 6.18, 7.78], [9.48, 9.52, 9.93], [3.97, 1.82, 9.33], [3.14, 10.24, 9.53], [0.2, 2.89, 5.6], [7.9, 4.53, 4.94], [7.95, 6.33, 3.03], [8.51, 9.43, 1.57], [4.5, 7.85, 9.82]], "Ta": [[3.77, 2.08, 4.5], [4.88, 4.29, 1.27], [4.35, 6.75, 4.16], [8.24, 5.02, 1.21], [3.47, 2.79, 7.94], [6.12, 6.91, 7.15], [8.03, 10.58, 10.46], [8.72, 6.21, 4.85], [1.13, 4.65, 4.6], [2.71, 8.45, 9.76], [6.13, 7.5, 10.71], [1.6, 4.85, 10.42], [0.02, 3.25, 7.52], [2.2, 9.79, 3.98], [10.25, 8.62, 8.31], [8.52, 5.56, 8.51], [5.46, 1.28, 1.91], [2.66, 6.2, 7.49], [10.91, 10.29, 1.27], [8.41, 0.73, 7.01], [1.45, 7.48, 2.07], [8.31, 0.4, 2.56], [10.44, 2.96, 1.62], [7.44, 8.17, 2.51], [5.71, 9.94, 4.93], [6.5, 3.79, 6.03]]}}, "density": {"method": "The volume that VASP's r²SCAN+rVV10 gave after the learned potential's quench.", "known_error": "It was 4% from the measured density (root mean square) in 45 oxide glasses and dense films.", "g_per_cm3": 8.1}, "thermal_conductivity": {"method": "Calculated by the harmonic theory of Allen and Feldman, in r²SCAN+rVV10 without spin, by our plane-wave PAW DFT code. That relaxed the cell's atoms again at its volume, to 0.003 eV/Å, and found its force constants by perturbation theory, at 500 eV and Γ. They were interpolated to 4×4×4 wavevectors, with the long-ranged forces of the Born charges. A mode's diffusivity sums its couplings to the others by the heat flux, and we gave that sum's delta function a Gaussian's standard deviation of 1.1 meV, which is four spacings of the lower half of the modes. The modes have Bose–Einstein statistics, and the structure is frozen at every temperature. Anharmonicity, the long free paths of sound waves, any electrons' heat and a film's interfaces are left out.", "known_error": "It usually reads low, and it failed its check on films. For about 55 bulk oxide glasses at room temperature, it gave a median 0.8 of the measured value, and 0.65 to 1.1 for eight in ten. About a quarter of those were measured as diffusivities, which we multiplied by our own heat capacities. For 19 oxide and nitride films the median was 0.8 too, but that range was 0.5 to 1.6, and it predicted the changes between one laboratory's films no better than assuming none. In–Zn and In–Ga–Zn oxides read 0.45 to 0.75, and no oxide of Hf or Zr could be checked. Other temperatures are nearly unchecked, and the cold values can be much lower still, as Si₃N₄'s was at 100 K.", "cautions": ["Some of these results are doubtful; see the notes after them."], "at_300_k_w_per_m_k": 0.75, "along_x_y_and_z_at_300_k_w_per_m_k": [0.746, 0.748, 0.756], "by_temperature_w_per_m_k": {"100 K": 0.38, "150 K": 0.519, "200 K": 0.62, "250 K": 0.695, "300 K": 0.75, "400 K": 0.821, "500 K": 0.862, "600 K": 0.887}, "notes_on_the_results": {"cautions": ["In this cell, some interpolated modes away from Γ are imaginary, and are left out."]}}, "dielectric_response": {"method": "Perturbation theory in r²SCAN+rVV10 by our DFT code, on a shifted 2×2×2 mesh, with the ions' part from the harmonic modes at Γ. One soft mode can dominate that part in a cell.", "known_error": "These weren't themselves checked against measurements. In 356 oxide cells both constants were a median 2% above those of a method in VASP, whose static constant erred by about 25% against measured oxides. That one was 1.6 to 1.8 times too high for five of nine films with much La or Zr, and only 0.4 to 0.6 of the four highest measured constants, those of Nb₂O₅, SrTa₂O₆, LaLuO₃ and a bismuth borate.", "electronic_dielectric_constant": 4.62, "static_dielectric_constant": 27.8, "mean_born_charges_e": {"Hf": 5.02, "La": 4.6, "O": -2.57, "Ta": 6.37}}, "run_times": ["r²SCAN+rVV10 relaxation, perturbation theory with a field and Allen–Feldman sums in our DFT code (102 atoms): 694 s on 16 vCPUs (AMD EPYC)."]}